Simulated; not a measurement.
{"formula": "Y3Fe7Ga2", "space_group": "R-3m", "property": "magnetocrystalline anisotropy and orbital moments", "method": {"name": "r²SCAN with spin–orbit coupling, in the projected form, by second variation, summed by tetrahedra, without the spins' canting", "program": "dft", "known_error": "On 20 ferromagnetic metals in our tests, given their measured structures and orders, it had the measured easy direction for 16 and the anisotropy constant within a factor of two for 10, but another order can reverse its sign. r²SCAN has no unique form for spins that can tilt. On 60 random magnets with small cells, in the DFT code but with smearing, older PAW data and coarser k-meshes, the spin–orbit part in its multicollinear form, which we trust less, differed from the projected form's by a median of 21%, and had the other sign for 6."}, "notes": ["The anisotropy is for 0 K, and includes the dipolar energy. We haven't tested the orbital moments against measurements.", "An element's sites are numbered as they come in the structure.", "The remaining notes are on the crystal's structure and ground state.", "r²SCAN puts the magnetic metals Cr, Fe and Co too low in energy beside many of their compounds, so one that has been made can seem unstable, most of all where that element is among its competing phases.", "r²SCAN can give a metal moments that are too large, or that the real one lacks, and can choose the wrong order."], "caution": "Some of these results are doubtful; see the notes after them.", "structure": {"cell": {"a": 5.232, "c": 24.616}, "sites": [["Y", "3a", 0, 0, 0], ["Y", "6c", 0, 0, 0.1411], ["Fe", "3b", 0, 0, 0.5], ["Fe", "18h", 0.1695, 0.8305, 0.2505], ["Ga", "6c", 0, 0, 0.3318]], "relaxed_in": "r²SCAN", "starting_structure": "a guess, made by putting other elements into a known structure and scaling its cell"}, "values": {"anisotropy_constant_MJ_per_m3": -0.19, "anisotropy_energy_meV_per_magnetic_atom": -0.032, "easy_plane_at_right_angles_to": "c", "direction_is_clear_of_the_k_point_error": true, "field_that_turns_it_out_of_the_plane_T": 0.57, "spin_magnetisation_T": 0.82, "orbital_moments_μB": {"spins along c": {"Y1": -0.012, "Y2": -0.004, "Fe1": 0.037, "Fe2": 0.052, "Ga": -0.001}, "spins along a": {"Y1": -0.018, "Y2": -0.009, "Fe1": 0.047, "Fe2": 0.051, "Ga": -0.003}}}, "ground_state": {"method": "r²SCAN", "program": "dft", "energy_above_hull_meV_per_atom": 121, "magnetic_order": "ferromagnetic"}, "notes_on_the_results": {"notes": ["Spin–orbit coupling is added to the collinear state by second variation. In r²SCAN the spin moments within atomic spheres are Y1 −0.42, Y2 −0.48, Fe1 2.64, Fe2 2.63, Ga −0.13 μB. The magnetic atoms are taken to be those of Fe1 and Fe2.", "The spins lie in the plane at right angles to c. Along c they cost 0.0324 meV per magnetic atom more, so K = −0.187 MJ/m³, to within about 0.024 from the k-points and how they are summed.", "In meV per magnetic atom, the energy along a less that along c is made of −0.0123 from spin–orbit coupling in second variation with smearing, −0.0045 from removing the smearing and −0.0156 from the dipolar fields between the atoms (without a sample's shape). Half the change in each element's spin–orbit energy is Y −0.0280, Fe +0.0372, Ga −0.0223. That splits what two elements cause together equally between them, and would add up to the first part if second order were exact.", "Orbital moments are means over a site's atoms, projected on orthogonalised (Löwdin) atomic orbitals, in second variation, and positive where parallel to the atom's spin.", "As a magnet it has no easy axis, and so no magnetic hardness.", "The elements' parts nearly cancel, so second variation may be far off a self-consistent result.", "The dipolar part is summed over the spin density of the run without spin–orbit coupling. It leaves out each atom's field on itself, taking an atom to be all the points that lie nearest to it. With touching spheres as the atoms, it would be −0.0131 meV per magnetic atom, in place of −0.0156.", "In its projected form, r²SCAN sees the spin density only along the direction that is being tested, so a tilt of the spins away from that direction has no exchange field. Symmetry lets the spins cant when they lie along some of these directions. The projected form leaves out the energy of that canting, which can exceed the whole anisotropy, and reverse its sign.", "The finest k-mesh has 1,568 points. The directions' energies are summed on it by tetrahedra, which have no smearing but converge more slowly with the k-mesh. The density, the spin and orbital moments and the elements' shares have a Gaussian smearing of 0.1 eV. The PAW data and the cutoff, of 561 eV, are the defaults of the DFT code."]}, "run_times": {"this_property": ["r²SCAN single point (12 atoms, 196 k-points, spin-polarised): 47 s on 4 vCPUs (Intel Xeon).", "NumPy and SciPy, dipolar sum over the spin density: 13 s on 4 vCPUs (Intel Xeon).", "r²SCAN single point with force-theorem magnetic anisotropy, continued from the converged state (12 atoms, 196 k-points, 1,568-point k-mesh for the non-self-consistent bands, spin-polarised): 7.0 min on 4 vCPUs (Intel Xeon).", "Together these used 32 vCPU-minutes."]}}